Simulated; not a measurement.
{"formula": "Y2RuIn", "space_group": "P4/mmm", "property": "electric field gradients and quadrupole couplings", "method": {"name": "r²SCAN", "program": "dft", "known_error": "In our tests on 74 crystals, 83 quadrupole couplings of various elements lay typically 10% from the measured ones, and within 25% four times in five, though small ones can be far off."}, "notes": ["The gradients are for atoms at rest. Vzz is the tensor's principal value of largest size. A coupling is the size of eQVzz/h, for the isotope's tabulated quadrupole moment Q (Stone, IAEA, INDC(NDS)-0833, 2021).", "Spin–orbit coupling is left out, which can move the gradients at and beside In. In our tests it moved some heavy elements' by next to nothing, and Bi's in Bi₂Se₃ by over half."], "caution": "Some of these results are doubtful; see the notes after them.", "values": {"sites": {"Y": {"Vzz_1e21_V_per_m2": 1.19, "asymmetry": 0.0}, "Ru": {"Vzz_1e21_V_per_m2": 4.78, "asymmetry": 0.0, "isotope": "101Ru", "quadrupole_coupling_size_MHz": 53.2, "highest_NQR_line_MHz": 16.0}, "In": {"Vzz_1e21_V_per_m2": -2.97, "asymmetry": 0.0, "Vzz_axis": "along c", "isotope": "115In", "quadrupole_coupling_size_MHz": 55.4, "highest_NQR_line_MHz": 9.24}}}, "structure": {"cell": {"a": 3.489, "c": 7.617}, "sites": [["Y", "2g", 0, 0, 0.2139], ["Ru", "1c", 0.5, 0.5, 0], ["In", "1d", 0.5, 0.5, 0.5]], "relaxed_in": "r²SCAN", "starting_structure": "a calculated one, made by putting other elements into a structure from the Materials Project or the Crystallography Open Database and relaxing it with the learned potential PET-OMat"}, "ground_state": {"method": "r²SCAN", "program": "dft", "energy_above_hull_meV_per_atom": 0, "magnetic_order": "none"}, "notes_on_the_results": {"notes": ["By Löwdin's projections, In's p orbital along the axis of Vzz holds 0.86 electrons, and the two across it 0.75 each on average. These counts move charge from anions to cations, so they compare only between sites with like neighbours, and to about 0.03 electron. In our tests an imbalance of under 0.2 electron followed the gradient poorly.", "At Y and Ru, a coarser mesh of k-points may change the gradient by up to a quarter, or by 0.04 × 10²¹ V/m² where it is small."]}, "run_times": {"this_property": ["r²SCAN single point with electric field gradients (4 atoms, 10,580 k-points): 22 s on 16 vCPUs (AMD EPYC).", "r²SCAN single point with electric field gradients (4 atoms, 4,332 k-points): 36 s on 4 vCPUs (AMD EPYC).", "r²SCAN single point (4 atoms, 2,352 k-points): 22 s on 4 vCPUs (AMD EPYC).", "Together these used 9.7 vCPU-minutes."]}}